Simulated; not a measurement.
{"formula": "Ga3AlP4", "space_group": "P-43m", "property": "point defect", "of": {"defect": "Fe on Ga's site"}, "method": {"name": "r²SCAN supercell at one k-point, searched from several starting structures in PBEsol, corrected for its size, and set against HSE06's band edges", "program": "VASP 6.6.1, with our DFT code for the band edges and the permittivity, and pydefect 0.10.1 for the correction", "known_error": "Twenty-nine levels of Ti to Cu, nearly all in tetrahedral semiconductors, were 0.2 eV from measured ones on average, but both in gaps of over 3.5 eV were 0.8 too high; formation energies were 0.5 eV off for Schottky and Frenkel pairs, nearly all in halides, and a like calculation of neutral oxygen vacancies was 0.8 eV off."}, "notes": ["The remaining notes are on the crystal's structure and ground state.", "The gap in r²SCAN is typically 20 to 30% too narrow, by our tests."], "caution": "Some of these results are doubtful; see the notes after them.", "values": {"host_band_gap_eV": 2.29, "stable_charges": [0, -1, -2], "transition_levels": [{"charges": "0/-1", "above_valence_band_eV": 1.04, "below_conduction_band_eV": 1.25}, {"charges": "-1/-2", "above_valence_band_eV": 2.17, "below_conduction_band_eV": 0.12}], "formation_energy_with_fermi_level_at_valence_band_top_eV": {"+2": 2.48, "+1": 1.79, "0": 1.57, "-1": 2.62, "-2": 4.79}, "formation_energy_with_fermi_level_in_mid_gap_eV": 1.47, "growth_for_these_energies": {"favours_the_defect": "most", "chemical_potentials_from_elements_at_0_K_eV": {"Fe": -0.09, "Ga": -0.24}, "in_equilibrium_with": ["solid AlP from the Materials Project", "solid FeP from the Materials Project"]}, "unpaired_electrons": {"0": 5, "-1": 4, "-2": 3}, "capture_of_a_carrier": {"charge_before": 0, "captures": "electron", "zero_phonon_line_eV": 1.25, "relaxation_energy_eV": 0.11, "mean_phonon_energy_meV": null, "huang_rhys_factor": null, "classical_barrier_to_nonradiative_capture_eV": null, "emission_peak_if_radiative_eV": 1.14, "emission_width_at_300_K_eV": 0.18}}, "structure": {"cell": {"a": 5.46}, "sites": [["Ga", "3c", 0, 0.5, 0.5], ["Al", "1a", 0, 0, 0], ["P", "4e", 0.25, 0.25, 0.25]], "relaxed_in": "r²SCAN", "starting_structure": "an ordered model of a disordered alloy, made by putting other elements into a structure from the Materials Project or the Crystallography Open Database and relaxing it with the learned potential PET-OMat"}, "ground_state": {"method": "r²SCAN", "program": "our DFT code", "energy_above_hull_meV_per_atom": 3, "magnetic_order": "none"}, "notes_on_the_results": {"notes": ["Charges from +3 to −3 were calculated, in a supercell of 48 atoms whose images lie 9.5 Å apart. There, at one mean-value k-point, away from Γ, VASP relaxed 33 defect structures with PBEsol, and then, with r²SCAN, the best at each charge that the defect held. A relaxation stops, often at its first step in the second functional, once it is predicted to gain under 4 meV more in the first or 8 meV in the second, and that gain is counted. One that runs out of steps may have up to 50 meV left. The size correction (after Kumagai and Oba) uses a static permittivity of 10.9.", "Aligned by the mean electrostatic potential, HSE06's valence-band top lies 0.27 eV below r²SCAN's, and its conduction-band bottom 0.13 eV above r²SCAN's, whose gap is 1.89 eV with the supercell's settings. Unless it is said below, a deep level stays put while those edges move, so its depth changes by that edge's shift.", "With r²SCAN, VASP also ran the states that are stable or nearly so in a larger supercell, of 96 atoms whose images lie 13.4 Å apart, but at a charge of +1, a carrier that was held in the first cell didn't stay localised there. So they all keep the first cell's energies, of which that state's is less sure than usual.", "No positive state was found to be stable in the gap (though the crossing (+1/0) lies only 0.22 eV inside the valence band).", "At a charge of −1, with four unpaired electrons and 93% of the atoms' spin on one Fe, it has 4 P at 2.33 Å, where Ga had 4 P at 2.36 Å. At a charge of −2, with three unpaired electrons and 94% of the atoms' spin on one Fe, it has 4 P at 2.28 Å, where Ga had 4 P at 2.36 Å. At a charge of 0, with five unpaired electrons and 86% of the atoms' spin on one Fe, it has 4 P at 2.34 Å, where Ga had 4 P at 2.36 Å.", "These energies put the crystal 3 meV per atom above its competing phases of other formulas, which is within the functional's error, so it is taken as level with them, which narrows the chemical potentials' range or fixes them.", "At a charge of 0 the defect can capture an electron from the conduction-band bottom, which frees 1.25 eV. The atoms then move, by 0.8 amu^½ Å in mass-weighted distance, and give 0.11 eV to phonons, so the emission peaks at 1.14 eV. Of that relaxation, 0.04 eV is the correction for the cell's size, mostly for the ions' polarisation beyond it. The motion and its forces are only those within the cell. They relax too little within the cell for the phonons' energy to be told from noise, but by a classical estimate the band is 0.18 eV wide at half its height at 300 K. As it came, that energy is 35 meV, for a Huang–Rhys factor of 3.1, which is only for information. The two states' parabolas cross 2.9 eV up, which is the classical barrier to capture without light. Any error in HSE06's gap passes into these energies. This isn't the light of a transition within Fe's own d or f shells, which wasn't calculated. With so little relaxation the barrier can't be told from noise either. In our tests in GaN, this method's emission peaks were 0.15 to 0.9 eV too low.", "Where Fe has a partly filled d or f shell, its levels are less sure, since r²SCAN misplaces such a shell. That near the conduction-band bottom, and at so high a charge, (−1/−2) may not lie in the gap at all, given the error of the correction for the cell's size.", "With the Fermi level at the valence-band top, the formation energy is 3.35 eV at a charge of +3. By these runs that charge is never stable, and in a larger cell the defect may not keep it.", "The level (−1/−2) lies inside r²SCAN's own conduction band, and would leave the gap if it moved with that edge to HSE06's. Only the nearest neighbours are listed, so longer bonds may be left out."]}, "run_times": {"this_property": ["Our DFT code, r²SCAN single point (8 atoms, 54 k-points): 4 s on 4 vCPUs (AMD EPYC).", "Our DFT code, HSE06 single point with band energies (8 atoms, 54 k-points, bands at 2 k-points): 17 s on 16 vCPUs (AMD EPYC).", "Our DFT code, r²SCAN single point with band energies (8 atoms, 108 k-points, bands at 4 k-points): 5 s on 4 vCPUs (AMD EPYC).", "Our DFT code, r²SCAN DFPT Γ-point phonons, permittivity and Born charges with their ground state (8 atoms, 5×5×5 k-mesh, 5×5×5 k-mesh for the density and further k-points of its own for the field's response): 19 s on 16 vCPUs (AMD EPYC).", "pydefect, finite-size charge corrections, 43 runs: 1 to 3 s each on 4 vCPUs (AMD EPYC), summing to 96 s.", "Its runs, timed or not, include those on the perfect crystal, and any on an element, but not those behind its hull of competing phases."]}}